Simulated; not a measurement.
{"formula": "Y4RuTe3", "space_group": "Cmmm", "property": "Bader charges", "method": {"name": "r²SCAN+rVV10, with Bader's analysis of the density", "program": "our DFT code", "known_error": "In our tests on over 100 crystals, our DFT code's and VASP's mean charges of an element differed by 0.01 e in the median, and by about 0.3 e at most, in perchlorates, where our DFT code's match a calculation with all the electrons."}, "notes": ["Sites are numbered by element in the order of the structure's list, and are given only where an element's atoms differ by 0.05 e or more.", "A Bader charge is not an oxidation state: in a salt it's usually smaller, and in an alloy it also counts how the atoms share the space.", "Our own script averages the atoms' charges, and gives any maximum of the density on a bond between two like atoms of a non-metal or metalloid to those atoms.", "Electrons between the atoms, as in an electride, count as an atom's unless the density has a maximum there.", "The values leave out spin–orbit coupling."], "values": {"mean_charges_e": {"Y": 1.66, "Ru": -2.37, "Te": -1.42}, "charges_of_unlike_sites_e": {"Y1": 1.69, "Y2": 1.62, "Te1": -1.36, "Te2": -1.45}, "mean_basin_volumes_Å3": {"Y": 16.9, "Ru": 35.2, "Te": 41.0}}, "structure": {"cell": {"a": 8.881, "b": 12.221, "c": 4.159}, "sites": [["Y", "4g", 0.2768, 0, 0], ["Y", "4j", 0, 0.2864, 0.5], ["Ru", "2c", 0.5, 0, 0.5], ["Te", "2d", 0, 0, 0.5], ["Te", "4e", 0.25, 0.25, 0]], "relaxed_in": "r²SCAN+rVV10", "starting_structure": "a calculated one from the Alexandria database"}, "ground_state": {"method": "r²SCAN+rVV10", "program": "our DFT code", "energy_above_hull_meV_per_atom": 75, "magnetic_order": "none"}, "run_times": {"this_property": ["Our DFT code, r²SCAN+rVV10 single point with Bader charges (8 atoms, 384 k-points): 35 s on 4 vCPUs (AMD EPYC)."]}}